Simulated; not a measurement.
{"formula": "La6IrP2S3", "space_group": "C2/m", "property": "orbital make-up of the electronic states", "method": {"name": "r²SCAN+rVV10, with Löwdin's projections of the states", "program": "our DFT code", "known_error": "In our tests on 61 crystals, our DFT code and VASP agreed within 0.05 eV on a centre and 1 point on a share nine times in ten, but another choice of orbitals often changes a share by 10 to 60% of itself, and typically moves a centre by 0.1 eV, or by 0.3 for an early metal's d and 0.7 for a metal's p."}, "notes": ["Our DFT code projects the states on free atoms' orbitals, made orthogonal by Löwdin's method, and our own script averages over energy, so counts and shares are approximate.", "A shell's centre is the mean energy of the middle 80% of its filled states, over all its element's atoms, and its marks are the means around their 10% and 90% points. Its count includes its share of the bonds, so a formally empty shell has one too.", "Energies are from the Fermi level, and states are counted down to −12 eV, or −17 for La 5d, P 3p and S 3p. A shell may have gaps between its marks, so its centre is a mean and needn't be a level. Weight in a distant band can pull a mark far out, and the centre too.", "Densities of states are of both spins, and are converged to about 5%, except beside narrow peaks and in dips. Those at the Fermi level are averaged over about 0.1 eV, so beside a steep edge they take in its tail.", "The rest of the states lies in shells that aren't named, such as most elements' outer s, or in no orbital, as between the atoms. Most metals' empty p shells aren't projected on, so their neighbours' counts and shares take in part of that weight.", "The d shell of La is wide enough to take in part of the neighbours' states, so its weight in the filled states and at the Fermi level can be too high.", "The f shell of La is empty in the free atom, so its count is mixed in from other states, and its weight in the filled states and at the Fermi level depends much on the projection.", "These states are calculated without spin–orbit coupling, which would split Ir 5d."], "values": {"filled_shells": {"La 5d": {"electrons_per_atom": 2.0, "centre_eV": null, "lower_mark_eV": null, "upper_mark_eV": -0.3}, "La 4f": {"electrons_per_atom": 0.2, "centre_eV": -2.49, "lower_mark_eV": -4.4, "upper_mark_eV": -0.6}, "Ir 5d": {"electrons_per_atom": 8.1, "centre_eV": -2.62, "lower_mark_eV": -3.3, "upper_mark_eV": -2.1}, "P 3p": {"electrons_per_atom": 3.8, "centre_eV": -2.49, "lower_mark_eV": -3.3, "upper_mark_eV": -2.1}, "S 3p": {"electrons_per_atom": 4.6, "centre_eV": -4.27, "lower_mark_eV": -4.8, "upper_mark_eV": -3.1}}, "states_at_the_fermi_level_per_eV_per_atom": 0.46, "mean_states_per_eV_per_atom_in_ranges_from_the_fermi_level": {"−1.5 to 0 eV": 0.17, "−0.3 to 0 eV": 0.47, "0 to 0.3 eV": 0.55, "0 to 1.5 eV": 0.7}, "shares_at_the_fermi_level_percent": {"La 5d": 75, "La 4f": 8, "Ir 5d": 3, "P 3p": 3, "S 3p": 2, "the rest": 9}, "states_at_the_fermi_level_per_eV_per_atom_of_its_element": {"La 5d": 0.69, "La 4f": 0.073, "Ir 5d": 0.18, "P 3p": 0.073, "S 3p": 0.045}}, "structure": {"cell": {"a": 18.281, "b": 4.191, "c": 8.495, "beta": 103.32}, "sites": [["La", "4i", 0.1612, 0, 0.0853], ["La", "4i", 0.1685, 0, 0.5817], ["La", "4i", 0.4996, 0, 0.7561], ["Ir", "2a", 0, 0, 0], ["P", "4i", 0.3339, 0, 0.6642], ["S", "2c", 0, 0, 0.5], ["S", "4i", 0.3306, 0, 0.166]], "relaxed_in": "r²SCAN+rVV10", "starting_structure": "a calculated one from the Alexandria database"}, "ground_state": {"method": "r²SCAN+rVV10", "program": "our DFT code", "energy_above_hull_meV_per_atom": 38, "magnetic_order": "none"}, "notes_on_the_results": {"notes": ["Part of La 5d lies far down, among the s bands, which pull its lower mark down to −7.9 eV, and can pull its centre too, which comes out at −3.05 eV, so neither is given as a value.", "Within 1.5 eV of the Fermi level the density of states, per eV and atom and averaged over about 0.1 eV, is highest (1.07) at +1.45 eV. Unaveraged, it is under 0.002, as in a gap or a very light band, from about −1.83 to −0.93 eV."]}, "run_times": {"this_property": ["Our DFT code, r²SCAN+rVV10 single point with density of states (12 atoms, 405 k-points, 2,048-point k-mesh for the density of states): 2.6 min on 16 vCPUs (Intel Xeon)."]}}